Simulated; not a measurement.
{"formula": "Pd3Te2", "space_group": "Cmcm", "property": "optical response and colour of a metal", "method": {"name": "r²SCAN", "program": "dft", "known_error": "In our tests on 21 metals, its reflectance near 633 nm missed the measured one by 4 percentage points in the median, but by 19 to 28 in copper, TiN and AuAl₂, and in an earlier test by 38 in VN."}, "notes": ["The spectrum is that of independent particles, without local fields or spin–orbit coupling. The free electrons' damping isn't calculated, but taken as 0.1 eV. The transitions between bands are smeared by 0.1 eV, and their lifetimes, which would smooth peaks and dips, are left out.", "A reflectance is a flat surface's at normal incidence, and the colour is that of its mirror reflection in daylight. They and ε are means over polarisations. The film is free-standing and has that mean ε, and the sunlight is AM1.5G. The sphere is far smaller than the wavelength, and a value for a range is a mean over photon energy. The dip is the lowest clear local minimum from 390 to 750 nm, and its place is only rough.", "The lowest plasmon is taken as the first energy at which ε₁ rises through zero with an ε₂ under 2, or under 5 if that zero is sharp. The strongest peak of energy loss can lie far higher. Over 8 eV ε₁ often grazes zero, so the plasmon can be many eV wide, and another zero could have counted. Its energy hasn't been tested against measurement.", "The remaining notes are on the crystal's structure and ground state.", "A real form can lie above another if it is made at high pressure or temperature. DFT can also misrank two forms, as r²SCAN puts rutile above anatase, and hcp Co above bcc."], "structure": {"cell": {"a": 3.903, "b": 12.818, "c": 7.932}, "sites": [["Pd", "4c", 0, 0.4655, 0.25], ["Pd", "8f", 0, 0.3381, 0.5688], ["Te", "4a", 0, 0, 0], ["Te", "4c", 0, 0.2578, 0.25]], "relaxed_in": "r²SCAN", "starting_structure": "a calculated one from the Materials Project"}, "values": {"unscreened_plasma_energy_of_free_electrons_eV": 4.85, "least_unscreened_plasma_energy_over_polarisations_eV": 3.52, "polarisation_of_plasmon_and_onset": "along c", "lowest_plasmon_eV": 16.37, "interband_onset_eV": null, "reflectance_percent": {"450 nm": 43, "550 nm": 57, "633 nm": 66, "650 nm": 67}, "permittivity_at_633_nm": {"ε1": -10, "ε2": 12}, "dip_in_reflectance": {"wavelength_nm": 410, "reflectance_percent": 38}, "interband_ε2": {"0.5 eV": 68, "0.75 eV": 45, "1 eV": 37, "1.25 eV": 32, "1.5 eV": 24, "2 eV": 11, "3 eV": 8.0, "5 eV": 5.8}, "plasmonic_quality_−ε1/ε2_at_633_nm": 0.83, "colour_CIELAB": {"L*": 80, "a*": 2, "b*": 14, "C*": 14}, "sunlight_absorbed_by_an_opaque_piece_percent": 35, "daylight_through_a_10_nm_film_percent": 38, "width_of_hyperbolic_range_eV": 0.0, "absorption_of_a_small_sphere_in_water_um2_per_um3": {"400 to 700 nm": 26, "700 to 1350 nm": 4.3}, "mean_interband_ε2_from_800_to_2500_nm": 39}, "ground_state": {"method": "r²SCAN", "program": "dft", "energy_above_hull_meV_per_atom": 63, "magnetic_order": "none"}, "notes_on_the_results": {"notes": ["The free electrons' plasma energy is 4.85 eV (5.3 along a, 3.5 along b and 5.5 along c). The plasmon is given for light polarised along c, where the crystal conducts best. That polarisation's ε₁ first rises through zero at 2.81 eV, but with an ε₂ of 7.9 that is too damped to count as a plasmon. The lowest zero that is sharp, or has little loss, is the plasmon at 16.37 eV.", "For light polarised along c, the ε₂ of the transitions between bands is already over 1 at 0.3 eV, the lowest energy that is looked at, so no onset is given. A clear window, in which it stays under 1 just above the plasmon, is looked for only where the plasmon lies under 5 eV.", "At 633 nm, depending on the polarisation, it reflects 69% along a, 67% along b and 62% along c, a contrast of 7 points.", "The absorption of a small sphere of it in water has no strong, clear peak between 0.5 and 5 eV, but rises to 79 μm² per μm³ by 5 eV. The sphere's plasmon needs ε₁ near −3.5 and a small ε₂.", "From 5.34 eV to 7.33 eV, ε₁ is negative for one polarisation and positive for another, and that is the widest of several such stretches. But to count as hyperbolic it has to be larger in size than ε₂ in both, and no such range is 0.05 eV wide. Within that stretch it comes nearest at 5.92 eV, where ε is −0.97 + 4.6i along a, 0.63 + 5.1i along b and 1.0 + 5.0i along c.", "The remaining notes are on the crystal's structure and ground state.", "The crystal lies 63 meV per atom above another structure of this formula, one from OQMD in space group R32."]}, "run_times": {"this_property": ["r²SCAN single point with independent-particle optics (10 atoms, 288 k-points, 88 empty bands): 15 min on 16 vCPUs (AMD EPYC)."]}}